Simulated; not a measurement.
{"material": "Ruddlesden–Popper Ca₄Zr₃O₁₀, as a (001) film at 0% biaxial strain", "wanted": "its permittivity, soft modes and gap, as a capacitor's dielectric", "series": ["Ruddlesden–Popper Caₙ₊₁ZrₙO₃ₙ₊₁, as a (001) film at 0% biaxial strain: n changes", "Ruddlesden–Popper A₄Zr₃O₁₀, as a (001) film at 0% biaxial strain: A changes", "Ruddlesden–Popper Ca₄M₃O₁₀, as a (001) film at 0% biaxial strain: M changes", "Ruddlesden–Popper Ca₄Zr₃O₁₀, as a (001) film under biaxial strain: the strain changes"], "method": "Plane-wave PAW DFT in VASP 6.6.1 (a patched build, r10), at 0 K and without spin, in a neutral periodic cell, Ca₈Zr₆O₂₀. It has a cutoff of 600 eV, mostly the GW potentials, a correction for Pulay stress, and 16 k-points, moved a quarter of a step off Γ. The learned potential PET-MAD searched for distortions from 33 shaken starts, and PBEsol relaxed its lowest 2 minima and went on from the lowest. Each functional relaxed the atoms and the lattice itself, and went on downhill wherever a vibration at Γ was unstable, alone or with a strain, whose stiffness was taken from the learned potential. So only distortions with this cell's period were tried. The film is a bulk cell with no surfaces, which can stretch and shear out of its plane. Its strain is counted from the stress-free cell's lattice in the same functional, made tetragonal at its own volume, and is positive in tension. Force constants are by central differences: along all 99 directions in PBEsol, and along the soft and polar ones (16 in r²SCAN+rVV10 and 17 in the LDA) in the others, with PBEsol's between the rest. Optical permittivities and Born charges are by perturbation theory, which VASP doesn't have for meta-GGAs. So each permittivity that is labelled r²SCAN+rVV10 has that functional's structure and forces, but PBEsol's optical part and Born charges on that structure. For fields of 1 MV/cm, the atoms are relaxed at fixed strain under the field's forces on their zero-field Born charges, with the symmetry that the field leaves. Gaps are on a finer mesh through Γ. A hybrid's is for the r²SCAN+rVV10 structure, as PBEsol's gap there plus the hybrid's change from it on a coarse mesh. The dielectric-dependent hybrid is PBE0 with its share of exact exchange set to 1 over PBEsol's mean optical permittivity there.", "definitions": "Permittivities are relative and at fixed strain, for one domain with classical ions at 0 K, and have no part from moving walls, hopping defects or carriers. a, b and c are the conventional axes of the ideal Ruddlesden–Popper structure, as this cell deforms them. Where it shears them, values along a, b and c are along the three perpendicular directions that lie nearest to them. A mean is a third of the trace. A numerical range is for every force constant being 0.1 eV/Å² stiffer or softer, and a permittivity is given as over a value where a direction that carries a dipole is too flat to resolve. The permittivity between two fields is the change in electric displacement over the change in field, each applied to the relaxed cell. An axis's soft mode is the lowest transverse vibration that gives at least a tenth of the ions' permittivity along it, or else the one that gives most. Where several give about a tenth, a slight change in the forces can change which that is. Even with no strain, a film's plane can split equal vibrations, and so their share. Vibrations within 5 per cm of each other count as one. A negative frequency is an imaginary one. A polar distortion is one that allows a polarisation which the ions on their ideal sites wouldn't, and may be only a dopant's off-centring. Shifts are from the nearest ideal sites, less the anions' mean shift. Their polarisation has no part from the electrons, and includes that of the atoms that move around a dopant or vacancy, which isn't ferroelectricity. Space groups hold within 0.012 Å, and coordinations are Hoppe's effective ones. A cell's framework is the bonds of the cations on Zr's sites, up to 1.3 times each one's mean length. The cell counts as its phase while it keeps most of the ideal framework's bonds, gains few others, and keeps roughly its shape, so it may be tilted, distorted, or rebuilt around a dopant.", "known_errors": ["Against measurements, where the first method is judged by marks that were set beforehand. In these checks alone, a cell with any polar distortion counts as having a 1/ε of 0, since none of the measured crystals is ferroelectric.", "1/ε of zirconates, hafnates, scandates and like perovskites at room temperature, in r²SCAN+rVV10, PBEsol and the LDA: 22 values are off by a mean 10%, 13% and 11%, or with signs −2.5%, −8% and −2.3% (mark 20%). That passes.", "1/ε between undoped oxides or their axes, in r²SCAN+rVV10, PBEsol and the LDA: 20 changes are off by 23%, 24% and 26% of their mean size (mark 50%); the sign is right in 20, 20 and 20 of 20 (mark 80%). That passes. Scored again afterwards, with each polar cell's own permittivity: 20 changes are off by 24%, 26% and 26% of their mean size; the sign is right in 20, 19 and 20 of 20.", "Anatase's soft mode under strain, with no measurement on strained rutile, in r²SCAN+rVV10, PBEsol and the LDA: 3 changes are off by 113%, 121% and 62% of their mean size (mark 50%); the sign is right in 3, 3 and 3 of 3 (mark 100%). That misses.", "The permittivity in a field has no check against measurements for such oxides.", "Undoped oxides' soft modes at room temperature, in r²SCAN+rVV10, PBEsol and the LDA: 11 values are off by a mean 17%, 27% and 15%, or with signs −14%, −27% and −9% (mark 15%). That misses.", "Lattice constants from rutile to RuO₂, IrO₂ and SnO₂, in r²SCAN+rVV10, PBEsol and the LDA: 6 changes are off by 10%, 17% and 16% of their mean size (mark 20%); the sign is right in 6, 6 and 6 of 6 (mark 100%). That passes.", "Undoped oxides' lattice constants at room temperature, in r²SCAN+rVV10, PBEsol and the LDA: 12 values are off by a mean 0.2%, 0.3% and 1.2%, or with signs −0.2%, −0.3% and −1.2% (mark 0.5%). That passes.", "Undoped oxides' optical permittivity, which for the first method is PBEsol's on its structure, in r²SCAN+rVV10, PBEsol and the LDA: 7 values are off by a mean 15%, 16% and 15%, or with signs 15%, 16% and 15% (mark 10%). That misses.", "Undoped oxides' gaps, mostly optical ones, in HSE06, the dielectric-dependent hybrid, r²SCAN+rVV10, PBEsol and the LDA: 18 values are off by a mean 8%, 6%, 29%, 42% and 40%, or with signs −2.6%, 3.0%, −29%, −42% and −40% (mark 10%); 11 changes are off by 38%, 20%, 38%, 48% and 43% of their mean size (mark 50%); the sign is right in 10, 11, 10, 9 and 10 of 11 (mark 80%). That passes.", "A ferroelectric cell's permittivity is that of one frozen domain. So a dopant or strain that makes it more polar can lower it here, and yet raise it at room temperature, by bringing the Curie point nearer. No such permittivity has a check against measurements.", "A finer k-mesh moved a soft mode's force constant by up to 0.1 eV/Å² in rutile, anatase and SrTiO₃, which is about 3% of a permittivity of 100, and 30% of one of 1,000. Equivalent axes can differ by as much. Four cases were repeated whole on finer meshes, which moved their gaps by under 1%.", "In the first 63 repeats in Quantum ESPRESSO, with other potentials, PBEsol's 1/ε differed by a median 3%. Soft crystals differed more: KTaO₃'s permittivity was about 330 here and 2,500 there, and BaO's 109 and 75.", "The learned potential slightly favours polar forms. Of the first 135 cells that were searched again from another seed, two ended lower, by 1 and 4 meV per formula unit. "], "static_permittivity_normal_to_the_film": {"r²SCAN+rVV10": 25.2, "PBEsol": 27.9, "LDA": 27.5}, "static_permittivity_along_a_b_c": {"r²SCAN+rVV10": [27.7, 27.7, 25.2], "PBEsol": [29.9, 29.9, 27.9], "LDA": [27.3, 27.3, 27.5]}, "mean_static_permittivity": {"r²SCAN+rVV10": 26.8, "PBEsol": 29.3, "LDA": 27.3}, "principal_static_permittivities": {"r²SCAN+rVV10": [23.3, 28.6, 28.6], "PBEsol": [25.5, 31.0, 31.3], "LDA": [23.7, 28.2, 30.1]}, "optical_permittivity_along_a_b_c": {"PBEsol": [4.47, 4.47, 4.38], "LDA": [4.48, 4.48, 4.39]}, "normal to the film": {"static_permittivity's_numerical_range": {"r²SCAN+rVV10": [24.1, 26.6], "PBEsol": [26.4, 30.1], "LDA": [25.8, 29.9]}, "permittivity_between_fields_of_±1_MV_per_cm": {"r²SCAN+rVV10": 25.2, "PBEsol": 27.9, "LDA": 27.5}, "polarisation_gained_in_each_field_uC_per_cm2": {"r²SCAN+rVV10": [2.14, 2.14], "PBEsol": [2.38, 2.38], "LDA": [2.35, 2.35]}, "energy_stored_in_each_field_J_per_cm3": {"r²SCAN+rVV10": [1.07, 1.07], "PBEsol": [1.19, 1.19], "LDA": [1.17, 1.17]}}, "soft_mode_along_a_b_c_per_cm": {"r²SCAN+rVV10": [207, 207, 88], "PBEsol": [200, 200, 81], "LDA": [122, 122, 78]}, "its_share_of_the_ions'_permittivity": {"r²SCAN+rVV10": [0.23, 0.23, 0.23], "PBEsol": [0.12, 0.12, 0.29], "LDA": [0.11, 0.11, 0.31]}, "the_cell's_lowest_and_highest_optical_vibration_per_cm": {"PBEsol": [73, 752]}, "gap_eV": {"r²SCAN+rVV10": 4.61, "PBEsol": 4.06, "LDA": 4.07, "HSE06": 5.71, "dielectric-dependent hybrid": 6.22}, "dielectric-dependent_hybrid's_share_of_exact_exchange": 0.225, "space_group": {"r²SCAN+rVV10": "P2_1/c", "PBEsol": "P2_1/c", "LDA": "P2_1/c"}, "a_b_c_A": {"r²SCAN+rVV10": [4.023, 4.023, 27.872], "PBEsol": [4.015, 4.015, 27.796], "LDA": [3.979, 3.979, 27.508]}, "angles_deg": {"r²SCAN+rVV10": [89.6, 89.6, 90.0], "PBEsol": [89.6, 89.6, 90.0], "LDA": [89.5, 89.5, 90.0]}, "volume_per_formula_unit_A3": {"r²SCAN+rVV10": 225.53, "PBEsol": 224.06, "LDA": 217.78}, "mean_polar_shift_of_Zr_along_a_b_c_A": {"r²SCAN+rVV10": [0.0, 0.0, 0.0], "PBEsol": [0.0, 0.0, 0.0], "LDA": [0.0, 0.0, 0.0]}, "mean_angle_at_the_anions_that_join_octahedra_deg": {"r²SCAN+rVV10": 145.9, "PBEsol": 145.7, "LDA": 144.9}, "as_a_film": {"normal_along_a_b_c": [0.0, 0.0, 1.0], "mean_stress_in_the_plane_GPa": {"r²SCAN+rVV10": -0.1, "PBEsol": -0.1, "LDA": -0.1}, "energy_over_the_stress-free_cell_meV_per_formula_unit": {"r²SCAN+rVV10": 48.9, "PBEsol": 49.3, "LDA": 57.6}}, "what_explains_them_in_r²SCAN+rVV10": {"by_element": {"Ca": {"mean_bond_A": 2.397, "shortest_bond_A": 2.247, "coordination": 5.6, "largest_shift_A": 0.3, "mean_PBEsol_born_charge_along_a_b_c_e": [2.37, 2.37, 2.48]}, "Zr": {"mean_bond_A": 2.097, "shortest_bond_A": 2.066, "coordination": 6.0, "largest_shift_A": 0.16, "mean_PBEsol_born_charge_along_a_b_c_e": [5.78, 5.78, 5.34]}, "O": {"largest_shift_A": 0.68, "mean_PBEsol_born_charge_along_a_b_c_e": [-2.68, -2.68, -2.59]}}, "framework's_bonds": {"ideal": 36, "lost": 0, "new": 0}, "valence_edge": {"over_the_mean_potential_at_the_oxygen_cores_eV": 121.37, "elements'_shares": {"O": 0.95}}, "conduction_edge": {"over_the_mean_potential_at_the_oxygen_cores_eV": 125.98, "elements'_shares": {"Zr": 0.82, "Ca": 0.1, "O": 0.08}}}, "changes": {"from": "Ruddlesden–Popper Ca₄Zr₃O₁₀, stress-free", "1000 over the mean static permittivity": {"r²SCAN+rVV10": -2.5, "PBEsol": -2.7, "LDA": -3.7, "methods_agree_on_the_sign": "yes"}, "the gap, in eV": {"r²SCAN+rVV10": -0.04, "PBEsol": -0.05, "LDA": -0.06, "HSE06": -0.05, "dielectric-dependent hybrid": -0.06, "methods_agree_on_the_sign": "yes"}}, "run_times": ["a search with the learned potential PET-MAD, 2 runs (34 atoms): 145 to 174 s each on 16 vCPUs (AMD EPYC).", "PBEsol relaxation in VASP, 6 runs (34 atoms): 211 to 472 s each on 32 vCPUs (AMD EPYC, Intel Xeon).", "PBEsol forces on displaced atoms in VASP, 10 runs (34 atoms): 768 to 3,009 s each on 32 vCPUs (AMD EPYC, Intel Xeon).", "r²SCAN+rVV10 relaxation in VASP, 2 runs (34 atoms): 942 to 1,914 s each on 32 vCPUs (AMD EPYC, Intel Xeon).", "PBEsol permittivity and Born charges by perturbation theory in VASP, 3 runs (34 atoms): 1,329 to 2,199 s each on 32 vCPUs (AMD EPYC).", "r²SCAN+rVV10 forces on displaced atoms in VASP, 10 runs (34 atoms): 657 to 1,335 s each on 32 vCPUs (AMD EPYC, Intel Xeon).", "r²SCAN+rVV10 relaxation under constant forces in VASP (34 atoms): 1,518 s on 32 vCPUs (AMD EPYC).", "r²SCAN+rVV10 levels on a fine mesh in VASP (34 atoms): 380 s on 32 vCPUs (AMD EPYC).", "PBEsol relaxation under constant forces in VASP (34 atoms): 397 s on 32 vCPUs (AMD EPYC).", "PBEsol levels on a fine mesh in VASP, 3 runs (34 atoms): 121 to 215 s each on 32 vCPUs (AMD EPYC, Intel Xeon).", "LDA relaxation in VASP, 2 runs (34 atoms): 193 to 204 s each on 32 vCPUs (Intel Xeon).", "LDA forces on displaced atoms in VASP, 6 runs (34 atoms): 266 to 1,015 s each on 32 vCPUs (AMD EPYC, Intel Xeon).", "LDA permittivity and Born charges by perturbation theory in VASP (34 atoms): 2,407 s on 32 vCPUs (Intel Xeon).", "LDA relaxation under constant forces in VASP (34 atoms): 332 s on 32 vCPUs (Intel Xeon).", "LDA levels on a fine mesh in VASP (34 atoms): 139 s on 32 vCPUs (Intel Xeon).", "HSE06 single point in VASP, 2 runs (34 atoms): 1,534 to 1,886 s each on 32 vCPUs (AMD EPYC, Intel Xeon).", "dielectric-dependent hybrid single point in VASP (34 atoms): 2,197 s on 32 vCPUs (Intel Xeon)."]}